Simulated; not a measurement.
{"material": "amorphous Zn₀.₉Y₀.₁O₁.₀₅ on 4H-SiC", "family": "amorphous insulators on GaN and silicon carbide", "design": {"channel": "4H-SiC", "host": "Zn", "guest": "Y", "share": 0.1, "nitrogen": 0}, "what": "one cell of amorphous Zn₀.₉Y₀.₁O₁.₀₅", "formula": "Y6Zn58O67", "method": "Quenched from the melt with the learned potential PET-MAD, which also gave the vibrations, and relaxed with its cell in r²SCAN (our DFT code). The gap with vibrations is from one snapshot, so its difference from the gap at rest is noisy. A gap is at Γ. It passes over one filled level for every 20 anions, and up to as many empty ones that are spread over fewer than ten atoms. The optical permittivity is from r²SCAN in VASP.", "check_against_measurements": {"summary": "Barriers for holes were compared with 18 photoemission values from three groups, mostly of simple oxides on GaN. A change of insulator within one group's values was 0.63 eV off, against 1.03 eV for predicting no change, but among the metal oxides alone it was hardly better than predicting no change. Barriers for electrons failed the same check (1.6 eV off, no better than no change), and oxynitrides, the interface's own dipole and the other properties are unchecked.", "properties": {"barrier for holes": {"bar": "missed, with an error in a change of 0.63 eV, where 0.5 was allowed and predicting no change gives 1.03", "least_change_taken_as_resolved": "0.65 eV"}}, "failed": {"barrier for electrons": "an error in a change of 1.63 eV, against a bar of 0.50 and 1.60 for predicting no change"}}, "known_limit": "Against 12 measured cases on GaN and SiC, ten of this method's conduction edges were within about 0.8 eV, as often high as low. MgO's was about 3 eV too low, and that of an oxide of Al and Ti 1.5 eV too high. So a change in the barrier for electrons between insulators was no better than predicting none.", "caveats": ["By our own rule, a cell is partly crystallised if its cations' strongest Bragg peak is over half a perfect crystal's. Glassy ones have 0.15 to 0.4 of it, and some lie between.", "The hybrid's gaps of these glasses can miss those of real films by about 2 eV either way. Silica's is 9.9 eV against a measured 8.9 (Afanas'ev and Stesmans, 2000), and MgO's barriers on GaN are 2.3 eV for holes and 0.1 for electrons, against a measured 1.2 and 2.8 (Supardan and colleagues, 2019)."], "quench_ps": 15.0, "partly_crystallised": false, "density_g_cm3": 5.217, "optical_permittivity_zz": 3.928, "gap_ev": {"r2scan": 1.6, "hse06": 2.797, "dielectric_dependent_pbe0": 3.563, "dielectric_dependent_pbe0_with_vibrations": 3.365}, "cations": {"Y": {"anions_around": 6.0, "median_bond_angstrom": 2.269}, "Zn": {"anions_around": 3.914, "median_bond_angstrom": 1.981}}, "largest_force_left_ev_angstrom": 0.042, "structure_from_learned_potential": {"lattice_angstrom": [[11.977, 0.0, 0.0], [0.0, 11.977, 0.0], [0.0, 0.0, 11.977]], "sites_fractional": [["Zn", 0.5832, 0.3773, 0.913], ["Zn", 0.2332, 0.9088, 0.3081], ["Zn", 0.934, 0.6267, 0.8463], ["Zn", 0.3449, 0.8503, 0.8374], ["O", 0.5193, 0.2114, 0.302], ["O", 0.876, 0.6091, 0.0125], ["O", 0.5167, 0.7813, 0.2986], ["O", 0.2984, 0.476, 0.6244], ["Zn", 0.1303, 0.6898, 0.4436], ["O", 0.0318, 0.8081, 0.0637], ["Zn", 0.7997, 0.2256, 0.6142], ["O", 0.3068, 0.8316, 0.1708], ["O", 0.2263, 0.1532, 0.3466], ["Zn", 0.7515, 0.805, 0.8694], ["O", 0.555, 0.0875, 0.7316], ["O", 0.5826, 0.9708, 0.1314], ["Zn", 0.0054, 0.02, 0.6149], ["Zn", 0.3581, 0.6952, 0.6483], ["Zn", 0.186, 0.8675, 0.0739], ["O", 0.6268, 0.766, 0.7561], ["O", 0.4416, 0.5917, 0.1605], ["O", 0.0406, 0.5579, 0.4953], ["Zn", 0.6027, 0.8531, 0.4167], ["O", 0.8775, 0.9336, 0.5475], ["Zn", 0.945, 0.2434, 0.4194], ["Zn", 0.7358, 0.9994, 0.5149], ["O", 0.3345, 0.8862, 0.4238], ["O", 0.3778, 0.1769, 0.0008], ["Zn", 0.9543, 0.8859, 0.1836], ["Zn", 0.5268, 0.6816, 0.8635], ["Y", 0.5156, 0.1598, 0.1143], ["Zn", 0.1892, 0.8612, 0.618], ["O", 0.0143, 0.206, 0.1476], ["Zn", 0.7197, 0.9274, 0.2131], ["Zn", 0.6496, 0.1443, 0.8429], ["O", 0.5854, 0.9257, 0.562], ["Zn", 0.2789, 0.0781, 0.0734], ["Zn", 0.5887, 0.5819, 0.4842], ["O", 0.9682, 0.1649, 0.6533], ["Zn", 0.2324, 0.6444, 0.8934], ["O", 0.3977, 0.1016, 0.5114], ["O", 0.5814, 0.4823, 0.3583], ["Zn", 0.7334, 0.4501, 0.2962], ["Zn", 0.0967, 0.1155, 0.2604], ["Zn", 0.9259, 0.8151, 0.66], ["O", 0.0459, 0.4363, 0.6937], ["O", 0.8213, 0.794, 0.2355], ["Zn", 0.2312, 0.1028, 0.5083], ["O", 0.548, 0.3442, 0.0754], ["Zn", 0.3891, 0.1186, 0.346], ["O", 0.2066, 0.8151, 0.9073], ["O", 0.6844, 0.7588, 0.0062], ["O", 0.1979, 0.6989, 0.5995], ["Zn", 0.3318, 0.5318, 0.4732], ["O", 0.2566, 0.4021, 0.8733], ["Zn", 0.0368, 0.1531, 0.998], ["Zn", 0.4905, 0.3507, 0.3819], ["Zn", 0.5358, 0.1605, 0.591], ["Zn", 0.3755, 0.7153, 0.0743], ["Zn", 0.9212, 0.1625, 0.8049], ["O", 0.8467, 0.5281, 0.3785], ["Zn", 0.581, 0.4144, 0.6557], ["O", 0.5856, 0.5496, 0.93], ["O", 0.9307, 0.0504, 0.9146], ["O", 0.9017, 0.7842, 0.8247], ["Zn", 0.7744, 0.6882, 0.118], ["O", 0.2004, 0.2567, 0.5584], ["O", 0.132, 0.9815, 0.5169], ["O", 0.2387, 0.354, 0.1329], ["Zn", 0.7849, 0.0372, 0.9923], ["Zn", 0.5992, 0.9319, 0.7272], ["O", 0.4951, 0.3188, 0.5496], ["O", 0.3483, 0.8663, 0.6795], ["Zn", 0.0031, 0.4891, 0.3539], ["O", 0.4994, 0.3724, 0.7809], ["Y", 0.2767, 0.516, 0.2084], ["O", 0.8892, 0.3322, 0.5328], ["Zn", 0.5665, 0.6307, 0.2639], ["O", 0.7441, 0.3858, 0.9666], ["O", 0.1475, 0.0276, 0.0072], ["O", 0.6906, 0.159, 0.5184], ["O", 0.0177, 0.7889, 0.3938], ["O", 0.7583, 0.269, 0.2497], ["O", 0.9516, 0.1006, 0.3578], ["O", 0.6743, 0.1593, 0.005], ["Zn", 0.453, 0.9027, 0.2038], ["O", 0.7737, 0.235, 0.7726], ["Zn", 0.6994, 0.6944, 0.633], ["O", 0.8457, 0.0091, 0.1407], ["Zn", 0.0998, 0.413, 0.8483], ["Zn", 0.0054, 0.9485, 0.4081], ["Zn", 0.3818, 0.738, 0.3869], ["O", 0.0821, 0.5776, 0.8881], ["O", 0.8607, 0.6862, 0.5982], ["Y", 0.0486, 0.6253, 0.0673], ["O", 0.002, 0.2857, 0.8945], ["O", 0.4423, 0.6473, 0.5171], ["O", 0.6815, 0.5206, 0.6048], ["O", 0.0752, 0.514, 0.2078], ["O", 0.3705, 0.6352, 0.8012], ["Zn", 0.2092, 0.3084, 0.3907], ["Zn", 0.8563, 0.3607, 0.8565], ["Y", 0.8553, 0.7088, 0.4049], ["O", 0.3757, 0.0487, 0.1994], ["Zn", 0.5859, 0.8872, 0.9948], ["O", 0.3341, 0.4065, 0.3688], ["Y", 0.8823, 0.5019, 0.6018], ["Zn", 0.301, 0.3132, 0.992], ["Zn", 0.0855, 0.3475, 0.1788], ["O", 0.6887, 0.5611, 0.1783], ["O", 0.6871, 0.9614, 0.8791], ["O", 0.2589, 0.6328, 0.3597], ["Zn", 0.8712, 0.1493, 0.217], ["Zn", 0.3414, 0.3221, 0.5911], ["Zn", 0.3677, 0.4685, 0.7808], ["O", 0.0953, 0.9532, 0.2464], ["Zn", 0.0574, 0.2954, 0.6219], ["O", 0.6797, 0.719, 0.4644], ["Zn", 0.7158, 0.2996, 0.0944], ["Zn", 0.421, 0.9447, 0.5528], ["Zn", 0.5581, 0.5057, 0.0874], ["O", 0.8403, 0.5098, 0.7891], ["Y", 0.0386, 0.8985, 0.8928], ["Zn", 0.6653, 0.1608, 0.3544], ["O", 0.6824, 0.9926, 0.3559], ["O", 0.237, 0.625, 0.0584], ["Zn", 0.7466, 0.5488, 0.9367], ["Zn", 0.1461, 0.5429, 0.6244], ["O", 0.4494, 0.8045, 0.9524], ["O", 0.057, 0.3346, 0.3468], ["O", 0.0589, 0.899, 0.7117]]}, "structure_after_r2scan": {"lattice_angstrom": [[11.849, 0.089, -0.138], [0.089, 11.964, 0.226], [-0.138, 0.226, 12.125]], "sites_fractional": [["Zn", 0.5829, 0.3723, 0.9128], ["Zn", 0.2444, 0.9228, 0.294], ["Zn", 0.9284, 0.6268, 0.8445], ["Zn", 0.3361, 0.834, 0.8314], ["O", 0.5183, 0.2137, 0.3001], ["O", 0.871, 0.6113, 0.011], ["O", 0.5204, 0.7764, 0.2969], ["O", 0.3008, 0.4742, 0.6254], ["Zn", 0.1302, 0.6939, 0.4392], ["O", 0.0305, 0.8115, 0.0654], ["Zn", 0.8005, 0.2243, 0.6142], ["O", 0.3089, 0.8308, 0.1676], ["O", 0.2276, 0.1583, 0.3498], ["Zn", 0.7514, 0.8059, 0.8737], ["O", 0.5585, 0.0846, 0.7286], ["O", 0.5812, 0.9703, 0.1286], ["Zn", 0.0062, 0.0216, 0.6115], ["Zn", 0.3611, 0.6928, 0.6443], ["Zn", 0.1894, 0.8628, 0.0648], ["O", 0.6284, 0.7668, 0.7561], ["O", 0.4414, 0.5894, 0.1602], ["O", 0.0377, 0.5623, 0.492], ["Zn", 0.5981, 0.8527, 0.4165], ["O", 0.8813, 0.933, 0.5456], ["Zn", 0.9382, 0.2478, 0.4188], ["Zn", 0.7361, 0.9951, 0.5126], ["O", 0.3496, 0.8929, 0.4107], ["O", 0.3727, 0.1849, 0.0027], ["Zn", 0.9593, 0.8829, 0.1882], ["Zn", 0.5305, 0.6854, 0.8693], ["Y", 0.5134, 0.16, 0.115], ["Zn", 0.1863, 0.8581, 0.6215], ["O", 0.0135, 0.2105, 0.1456], ["Zn", 0.7198, 0.926, 0.2165], ["Zn", 0.6509, 0.1405, 0.842], ["O", 0.5874, 0.9236, 0.5603], ["Zn", 0.2767, 0.0803, 0.0702], ["Zn", 0.5932, 0.58, 0.4815], ["O", 0.9707, 0.1631, 0.6581], ["Zn", 0.2344, 0.6224, 0.8978], ["O", 0.4003, 0.1021, 0.51], ["O", 0.5826, 0.4817, 0.3598], ["Zn", 0.7344, 0.4485, 0.2961], ["Zn", 0.0972, 0.1232, 0.2645], ["Zn", 0.9257, 0.8143, 0.6609], ["O", 0.0493, 0.4348, 0.6938], ["O", 0.819, 0.7894, 0.2328], ["Zn", 0.2328, 0.1037, 0.5094], ["O", 0.546, 0.3423, 0.0732], ["Zn", 0.3903, 0.12, 0.3453], ["O", 0.2002, 0.8076, 0.907], ["O", 0.6751, 0.7525, 0.0014], ["O", 0.1978, 0.6986, 0.5945], ["Zn", 0.3345, 0.5321, 0.4751], ["O", 0.2608, 0.4286, 0.8839], ["Zn", 0.0362, 0.1503, 0.0024], ["Zn", 0.4917, 0.3493, 0.383], ["Zn", 0.5397, 0.157, 0.5866], ["Zn", 0.3745, 0.7153, 0.0715], ["Zn", 0.9235, 0.1618, 0.8061], ["O", 0.8438, 0.5299, 0.3781], ["Zn", 0.5849, 0.409, 0.6565], ["O", 0.5814, 0.5434, 0.9282], ["O", 0.9276, 0.0513, 0.9208], ["O", 0.8994, 0.7861, 0.824], ["Zn", 0.7717, 0.6876, 0.1174], ["O", 0.202, 0.2561, 0.5613], ["O", 0.1339, 0.9822, 0.5179], ["O", 0.2382, 0.3597, 0.1391], ["Zn", 0.7829, 0.037, 0.9983], ["Zn", 0.5974, 0.9295, 0.7256], ["O", 0.4992, 0.3181, 0.5502], ["O", 0.3488, 0.8627, 0.6754], ["Zn", 0.0026, 0.492, 0.3542], ["O", 0.5001, 0.367, 0.779], ["Y", 0.2761, 0.5189, 0.2143], ["O", 0.8909, 0.3334, 0.5343], ["Zn", 0.5678, 0.6277, 0.2602], ["O", 0.747, 0.381, 0.9671], ["O", 0.1494, 0.0242, 0.0018], ["O", 0.6951, 0.1568, 0.5156], ["O", 0.0137, 0.7934, 0.3853], ["O", 0.7597, 0.2694, 0.2508], ["O", 0.9513, 0.1062, 0.3602], ["O", 0.6692, 0.1602, 0.0042], ["Zn", 0.4548, 0.9013, 0.2028], ["O", 0.7725, 0.2363, 0.7704], ["Zn", 0.6982, 0.6959, 0.6345], ["O", 0.8458, 0.0094, 0.1467], ["Zn", 0.0995, 0.4136, 0.8502], ["Zn", 0.01, 0.9516, 0.4058], ["Zn", 0.3828, 0.7391, 0.3838], ["O", 0.0759, 0.5736, 0.8927], ["O", 0.8629, 0.6848, 0.6018], ["Y", 0.0458, 0.6283, 0.0653], ["O", 0.0057, 0.2832, 0.8932], ["O", 0.4448, 0.646, 0.517], ["O", 0.6822, 0.5197, 0.6082], ["O", 0.0736, 0.518, 0.2095], ["O", 0.3702, 0.6396, 0.8007], ["Zn", 0.2068, 0.3112, 0.3958], ["Zn", 0.856, 0.3584, 0.8571], ["Y", 0.8552, 0.7081, 0.4067], ["O", 0.3707, 0.0478, 0.2024], ["Zn", 0.5816, 0.8882, 0.9954], ["O", 0.333, 0.4079, 0.375], ["Y", 0.881, 0.5009, 0.606], ["Zn", 0.3032, 0.3279, 0.0014], ["Zn", 0.0825, 0.3517, 0.1804], ["O", 0.6869, 0.5563, 0.1742], ["O", 0.6866, 0.9617, 0.8852], ["O", 0.2594, 0.6361, 0.3596], ["Zn", 0.8731, 0.1488, 0.2163], ["Zn", 0.3449, 0.321, 0.5926], ["Zn", 0.3741, 0.4719, 0.7792], ["O", 0.0956, 0.9622, 0.2493], ["Zn", 0.0574, 0.2955, 0.622], ["O", 0.6807, 0.7193, 0.468], ["Zn", 0.7156, 0.2966, 0.0953], ["Zn", 0.4203, 0.9426, 0.5498], ["Zn", 0.5535, 0.5031, 0.0852], ["O", 0.8394, 0.5084, 0.7897], ["Y", 0.0354, 0.8995, 0.8908], ["Zn", 0.6672, 0.1609, 0.3536], ["O", 0.6793, 0.9915, 0.3543], ["O", 0.2355, 0.6252, 0.0611], ["Zn", 0.7442, 0.5444, 0.9408], ["Zn", 0.1461, 0.5425, 0.6207], ["O", 0.4463, 0.8048, 0.951], ["O", 0.0528, 0.3356, 0.346], ["O", 0.059, 0.8983, 0.7127]]}, "run_times": ["r²SCAN and HSE06 on the channel's crystal in our DFT code (8 atoms): 8 s on 16 vCPUs (Intel Xeon).", "melt, quench and vibrations of the glass with PET-MAD, 6 runs (131 atoms): 2,338 to 2,551 s each on 4 vCPUs (AMD EPYC).", "r²SCAN relaxation of the glass in our DFT code, 6 runs (131 atoms): 335 to 768 s each on 16 vCPUs (Intel Xeon).", "levels of the glass in our DFT code, once with HSE06 and twice with dielectric-dependent PBE0, 6 runs (131 atoms): 613 to 1,417 s each on 16 vCPUs (AMD EPYC, Intel Xeon).", "melt and quench of the insulator on the channel with PET-MAD, 10 runs (305 atoms): 718 to 2,008 s each on 16 vCPUs (AMD EPYC, Intel Xeon).", "r²SCAN relaxation of the stack in our DFT code, 10 runs (401 atoms): 384 to 842 s each on 16 vCPUs (Intel Xeon)."]}